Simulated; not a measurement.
{"formula": "TiV5Sn2", "space_group": "P-4m2", "property": "Mössbauer parameters", "of": {"nucleus": "119Sn"}, "method": {"name": "r²SCAN", "program": "dft", "known_error": "In our tests its isomer shifts missed 27 measured ones by 0.12 mm/s on average, and its splittings were typically a quarter off, and too large for tin(II)."}, "notes": ["The parameters are for atoms at rest. Velocities are for the γ ray of 23.87 keV. The splitting has the sign of eQVzz, for the excited level's tabulated quadrupole moment Q of −132 mb (Stone, IAEA, INDC(NDS)-0833, 2021).", "The hyperfine field rests on the calculated magnetic order, leaves out its orbital and dipolar parts, and isn't given as a value. At Sb in Pd₂MnSb it was 15% too large (Phys. Rev. C 13, OSTI 7362589).", "The isomer shift is against CaSnO₃ or SnO₂, from the density at the nucleus by a straight line that is fitted to the measured shifts of 27 sites. How well it ranks similar crystals hasn't been tested.", "Spin–orbit coupling is left out, which can move the gradients at and beside Sn. In our tests it moved some heavy elements' by next to nothing, and Bi's in Bi₂Se₃ by over half.", "The gradients are those of the magnetic state, whose order, uneven filling of the orbitals or slight distortion can give a site a gradient or an asymmetry that the structure's symmetry forbids.", "The remaining notes are on the crystal's structure and ground state.", "r²SCAN can give a metal moments that are too large, or that the real one lacks, and can choose the wrong order.", "r²SCAN's large moments on V made several metals' volumes over 5% too large in our tests."], "caution": "The crystal's structure or ground state is in some doubt; see the notes after the results.", "structure": {"cell": {"a": 5.061, "c": 5.077}, "sites": [["Ti", "1a", 0, 0, 0], ["V", "1d", 0, 0, 0.5], ["V", "4k", 0.2472, 0.5, 0.2482], ["Sn", "2g", 0, 0.5, 0.7454]], "relaxed_in": "r²SCAN", "starting_structure": "a calculated one from the Open Quantum Materials Database"}, "values": {"sites": {"Sn": {"isomer_shift_mm_per_s": 1.45, "quadrupole_splitting_mm_per_s": 0.27, "Vzz_1e21_V_per_m2": -2.97, "asymmetry": 0.73, "Vzz_axis": "at 19° to its shortest bond (to V)", "contact_hyperfine_field_T": null}}}, "ground_state": {"method": "r²SCAN", "program": "dft", "energy_above_hull_meV_per_atom": 67, "magnetic_order": "ferrimagnetic", "kind_of_order_is_decided_in_this_method": false}, "notes_on_the_results": {"notes": ["At Sn the calculation gives a contact hyperfine field of −3.4 T, counted as positive along the crystal's net spin moment.", "By Löwdin's projections, Sn's valence shell holds 1.35 s and 3.46 p electrons, of which the p orbital along the axis of Vzz holds 1.16 electrons, and the two across it 1.15 each on average. These counts move charge from anions to cations, so they compare only between sites with like neighbours, and to about 0.03 electron. In our tests an imbalance of under 0.2 electron followed the gradient poorly. In a few test crystals an s electron was worth about +3.6 mm/s of shift, and a p electron −0.4.", "The remaining notes are on the crystal's structure and ground state.", "The magnetic order is undecided, since most of the net moment is that of V spins, alone or in chains or layers, on which the other spins' couplings largely cancel, and no order was obtained that differs only in that these alternate.", "In its magnetic order, a distortion strains the crystal by up to 0.9% and shifts atoms by up to 0.06 Å, which is averaged out in the structure that is given."]}, "run_times": {"this_property": ["r²SCAN single point with electric field gradients, 2 runs (8 atoms, spin-polarised): 2.5 min (1,458 k-points) and 4.9 min (3,072 k-points) on 16 vCPUs (AMD EPYC).", "r²SCAN single point (8 atoms, 700 k-points, spin-polarised): 97 s on 16 vCPUs (AMD EPYC).", "Together these used 2.4 vCPU-hours."]}}